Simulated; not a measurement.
{"material": "amorphous Mg₀.₆Al₀.₄O₀.₇₃N₀.₃₁ on GaN", "family": "amorphous insulators on GaN and silicon carbide", "design": {"channel": "GaN", "host": "Mg", "guest": "Al", "share": 0.4, "nitrogen": 0.3}, "what": "one cell of amorphous Mg₀.₆Al₀.₄O₀.₇₃N₀.₃₁", "formula": "Al26Mg39N20O48", "method": "Quenched from the melt with the learned potential PET-MAD, which also gave the vibrations, and relaxed with its cell in r²SCAN (our DFT code). The gap with vibrations is from one snapshot, so its difference from the gap at rest is noisy. A gap is at Γ. It passes over one filled level for every 20 anions, and up to as many empty ones that are spread over fewer than ten atoms. The optical permittivity is from r²SCAN in VASP.", "check_against_measurements": {"summary": "Barriers for holes were compared with 18 photoemission values from three groups, mostly of simple oxides on GaN. A change of insulator within one group's values was 0.63 eV off, against 1.03 eV for predicting no change, but among the metal oxides alone it was hardly better than predicting no change. Barriers for electrons failed the same check (1.6 eV off, no better than no change), and oxynitrides, the interface's own dipole and the other properties are unchecked.", "properties": {"barrier for holes": {"bar": "missed, with an error in a change of 0.63 eV, where 0.5 was allowed and predicting no change gives 1.03", "least_change_taken_as_resolved": "0.65 eV"}}, "failed": {"barrier for electrons": "an error in a change of 1.63 eV, against a bar of 0.50 and 1.60 for predicting no change"}}, "known_limit": "Against 12 measured cases on GaN and SiC, ten of this method's conduction edges were within about 0.8 eV, as often high as low. MgO's was about 3 eV too low, and that of an oxide of Al and Ti 1.5 eV too high. So a change in the barrier for electrons between insulators was no better than predicting none.", "caveats": ["By our own rule, a cell is partly crystallised if its cations' strongest Bragg peak is over half a perfect crystal's. Glassy ones have 0.15 to 0.4 of it, and some lie between.", "The hybrid's gaps of these glasses can miss those of real films by about 2 eV either way. Silica's is 9.9 eV against a measured 8.9 (Afanas'ev and Stesmans, 2000), and MgO's barriers on GaN are 2.3 eV for holes and 0.1 for electrons, against a measured 1.2 and 2.8 (Supardan and colleagues, 2019)."], "quench_ps": 13.8, "partly_crystallised": false, "density_g_cm3": 2.839, "optical_permittivity_zz": 3.265, "gap_ev": {"r2scan": 2.833, "hse06": 3.607, "dielectric_dependent_pbe0": 4.796, "dielectric_dependent_pbe0_with_vibrations": 4.559}, "cations": {"Al": {"anions_around": 4.0, "median_bond_angstrom": 1.826}, "Mg": {"anions_around": 4.333, "median_bond_angstrom": 2.052}}, "largest_force_left_ev_angstrom": 0.042, "structure_from_learned_potential": {"lattice_angstrom": [[11.634, 0.0, 0.0], [0.0, 11.634, 0.0], [0.0, 0.0, 11.634]], "sites_fractional": [["Mg", 0.3995, 0.0398, 0.1063], ["O", 0.1174, 0.7529, 0.6349], ["Mg", 0.7035, 0.979, 0.5181], ["Mg", 0.346, 0.9354, 0.7497], ["N", 0.0428, 0.5498, 0.0163], ["Mg", 0.8164, 0.0824, 0.3206], ["Al", 0.9387, 0.1425, 0.1367], ["O", 0.2885, 0.5986, 0.5841], ["O", 0.3919, 0.0249, 0.9311], ["O", 0.758, 0.6719, 0.0559], ["N", 0.7939, 0.0845, 0.1485], ["Mg", 0.1356, 0.6562, 0.1329], ["Al", 0.2996, 0.2542, 0.5907], ["O", 0.5999, 0.5077, 0.9523], ["N", 0.1787, 0.3468, 0.0146], ["N", 0.7566, 0.8374, 0.2338], ["Mg", 0.5892, 0.2491, 0.8796], ["Al", 0.637, 0.5788, 0.0787], ["Mg", 0.2811, 0.1701, 0.3203], ["O", 0.3699, 0.5465, 0.8716], ["Mg", 0.1639, 0.3663, 0.3916], ["Mg", 0.2144, 0.5203, 0.9414], ["Mg", 0.5964, 0.7487, 0.3036], ["N", 0.6974, 0.3463, 0.5717], ["O", 0.1688, 0.6509, 0.3073], ["Mg", 0.9, 0.6379, 0.9699], ["Al", 0.8629, 0.7348, 0.1766], ["Mg", 0.9958, 0.6361, 0.5649], ["O", 0.2926, 0.1562, 0.1524], ["Mg", 0.5645, 0.3443, 0.1698], ["Mg", 0.6019, 0.7953, 0.691], ["Al", 0.8264, 0.6679, 0.7488], ["Mg", 0.7118, 0.0063, 0.8072], ["N", 0.1895, 0.2029, 0.476], ["Al", 0.0571, 0.0433, 0.8942], ["N", 0.9223, 0.0556, 0.8148], ["O", 0.1381, 0.5607, 0.778], ["O", 0.9183, 0.877, 0.66], ["O", 0.0683, 0.4183, 0.252], ["N", 0.6494, 0.8089, 0.5103], ["Mg", 0.8372, 0.4441, 0.5383], ["O", 0.7589, 0.0526, 0.6557], ["N", 0.8136, 0.3941, 0.3692], ["O", 0.5421, 0.4222, 0.7561], ["O", 0.6281, 0.2451, 0.0501], ["O", 0.9537, 0.7089, 0.8226], ["O", 0.6822, 0.6121, 0.3716], ["N", 0.0617, 0.4733, 0.5241], ["Al", 0.6456, 0.1038, 0.0962], ["Mg", 0.6934, 0.4552, 0.8147], ["O", 0.2894, 0.7696, 0.7905], ["O", 0.1953, 0.8898, 0.3537], ["Mg", 0.7712, 0.1939, 0.5728], ["Al", 0.5118, 0.9351, 0.9101], ["Al", 0.7673, 0.5159, 0.2888], ["O", 0.9388, 0.1807, 0.5914], ["Al", 0.3369, 0.8964, 0.3013], ["Al", 0.0275, 0.8545, 0.5586], ["Mg", 0.4243, 0.5095, 0.6671], ["N", 0.5485, 0.3043, 0.332], ["O", 0.4863, 0.672, 0.7033], ["Mg", 0.9125, 0.872, 0.8323], ["O", 0.6964, 0.4637, 0.1594], ["Mg", 0.0256, 0.112, 0.4513], ["N", 0.2215, 0.3465, 0.691], ["O", 0.5405, 0.0347, 0.5164], ["Al", 0.9173, 0.0325, 0.6527], ["Al", 0.7145, 0.6695, 0.5064], ["O", 0.4234, 0.7857, 0.3645], ["O", 0.8667, 0.991, 0.4501], ["O", 0.5301, 0.6646, 0.1553], ["Al", 0.559, 0.325, 0.6384], ["Al", 0.0198, 0.8985, 0.0564], ["O", 0.9964, 0.3388, 0.7802], ["Al", 0.1781, 0.4917, 0.6438], ["Al", 0.4158, 0.7529, 0.0812], ["N", 0.0401, 0.057, 0.0562], ["O", 0.5678, 0.1925, 0.7213], ["O", 0.177, 0.1349, 0.8702], ["O", 0.3513, 0.1095, 0.6694], ["O", 0.751, 0.3043, 0.8709], ["O", 0.886, 0.6018, 0.2481], ["Mg", 0.024, 0.5586, 0.3452], ["Mg", 0.0607, 0.2975, 0.6173], ["O", 0.3679, 0.0311, 0.368], ["Mg", 0.9343, 0.3224, 0.2807], ["O", 0.3285, 0.8711, 0.5851], ["Al", 0.682, 0.3127, 0.4125], ["Al", 0.056, 0.4094, 0.093], ["N", 0.5315, 0.9474, 0.7517], ["Mg", 0.9916, 0.4949, 0.8354], ["Mg", 0.1731, 0.167, 0.0429], ["Mg", 0.4786, 0.8767, 0.4964], ["Mg", 0.3121, 0.3229, 0.1285], ["Al", 0.4612, 0.4384, 0.9314], ["O", 0.5398, 0.0707, 0.1948], ["O", 0.9696, 0.1601, 0.2914], ["Al", 0.4294, 0.384, 0.3933], ["Al", 0.2701, 0.7413, 0.6391], ["O", 0.8712, 0.8625, 0.012], ["Al", 0.4174, 0.6894, 0.8371], ["Mg", 0.5356, 0.1215, 0.3595], ["Al", 0.5062, 0.0726, 0.6572], ["O", 0.3692, 0.8788, 0.1539], ["O", 0.4376, 0.4292, 0.0921], ["N", 0.0225, 0.7914, 0.1715], ["Mg", 0.3972, 0.5534, 0.1941], ["Mg", 0.3455, 0.1655, 0.8421], ["Mg", 0.8427, 0.841, 0.3882], ["O", 0.4143, 0.5314, 0.3567], ["Mg", 0.772, 0.3346, 0.0374], ["O", 0.0825, 0.9935, 0.5611], ["O", 0.4285, 0.2912, 0.9107], ["O", 0.7079, 0.1569, 0.4177], ["O", 0.93, 0.3015, 0.1024], ["N", 0.8198, 0.6103, 0.6035], ["Mg", 0.1164, 0.7376, 0.8113], ["O", 0.0798, 0.8862, 0.9084], ["O", 0.8257, 0.5451, 0.8431], ["N", 0.4912, 0.7787, 0.9448], ["Al", 0.0909, 0.7875, 0.3192], ["O", 0.3003, 0.6506, 0.0866], ["O", 0.7367, 0.7843, 0.7979], ["Al", 0.7711, 0.9348, 0.1063], ["Mg", 0.3142, 0.6481, 0.4075], ["Mg", 0.2442, 0.0105, 0.5048], ["O", 0.3061, 0.3394, 0.3042], ["N", 0.9879, 0.7586, 0.4361], ["Mg", 0.148, 0.3019, 0.8427], ["Mg", 0.6751, 0.7854, 0.9539], ["N", 0.6514, 0.9738, 0.9858], ["N", 0.4261, 0.3473, 0.5512], ["Mg", 0.8823, 0.2263, 0.8073]]}, "structure_after_r2scan": {"lattice_angstrom": [[11.734, -0.308, -0.207], [-0.308, 11.865, -0.0], [-0.207, -0.0, 11.346]], "sites_fractional": [["Mg", 0.4049, 0.0308, 0.0998], ["O", 0.1138, 0.7637, 0.6413], ["Mg", 0.6949, 0.9836, 0.52], ["Mg", 0.3562, 0.9227, 0.7522], ["N", 0.0486, 0.5426, 0.0165], ["Mg", 0.8218, 0.1053, 0.3446], ["Al", 0.9366, 0.1444, 0.1425], ["O", 0.2742, 0.6029, 0.579], ["O", 0.3985, 0.0091, 0.9234], ["O", 0.7638, 0.6657, 0.0595], ["N", 0.7942, 0.0854, 0.1683], ["Mg", 0.1347, 0.6508, 0.136], ["Al", 0.2813, 0.2889, 0.5693], ["O", 0.6186, 0.4928, 0.9448], ["N", 0.1812, 0.3459, 0.016], ["N", 0.7536, 0.8312, 0.2374], ["Mg", 0.5829, 0.2423, 0.8775], ["Al", 0.637, 0.5729, 0.0743], ["Mg", 0.3015, 0.1661, 0.302], ["O", 0.3778, 0.5408, 0.8648], ["Mg", 0.1734, 0.3423, 0.3407], ["Mg", 0.2233, 0.5261, 0.9461], ["Mg", 0.5969, 0.7439, 0.3038], ["N", 0.6932, 0.3601, 0.5881], ["O", 0.1536, 0.6448, 0.3138], ["Mg", 0.911, 0.6328, 0.9855], ["Al", 0.8559, 0.7299, 0.1882], ["Mg", 0.9787, 0.658, 0.5701], ["O", 0.3054, 0.1491, 0.131], ["Mg", 0.571, 0.3401, 0.1713], ["Mg", 0.6103, 0.7943, 0.696], ["Al", 0.8226, 0.6585, 0.7637], ["Mg", 0.7256, 0.015, 0.8257], ["N", 0.2057, 0.2106, 0.4501], ["Al", 0.0516, 0.0439, 0.8966], ["N", 0.9135, 0.0601, 0.8212], ["O", 0.1401, 0.5687, 0.7842], ["O", 0.935, 0.8969, 0.6609], ["O", 0.0607, 0.4175, 0.2487], ["N", 0.6515, 0.809, 0.5093], ["Mg", 0.8388, 0.4585, 0.5437], ["O", 0.7484, 0.0562, 0.6631], ["N", 0.8107, 0.3953, 0.3749], ["O", 0.5314, 0.4147, 0.7593], ["O", 0.6349, 0.2447, 0.051], ["O", 0.9534, 0.709, 0.8316], ["O", 0.6749, 0.6064, 0.3744], ["N", 0.0259, 0.4911, 0.5449], ["Al", 0.6515, 0.1063, 0.1023], ["Mg", 0.7026, 0.4382, 0.7803], ["O", 0.2958, 0.762, 0.792], ["O", 0.1992, 0.8727, 0.3247], ["Mg", 0.7601, 0.2069, 0.6038], ["Al", 0.5212, 0.9279, 0.912], ["Al", 0.7622, 0.5159, 0.297], ["O", 0.9394, 0.1825, 0.5877], ["Al", 0.3405, 0.8893, 0.2939], ["Al", 0.0388, 0.8712, 0.5576], ["Mg", 0.4151, 0.5109, 0.6637], ["N", 0.547, 0.3056, 0.3393], ["O", 0.4914, 0.6679, 0.6974], ["Mg", 0.9095, 0.869, 0.8296], ["O", 0.6967, 0.4641, 0.1613], ["Mg", 0.0472, 0.1241, 0.4566], ["N", 0.2043, 0.3613, 0.677], ["O", 0.5346, 0.0246, 0.5141], ["Al", 0.9004, 0.0415, 0.6502], ["Al", 0.7047, 0.6702, 0.5109], ["O", 0.4244, 0.7813, 0.3594], ["O", 0.8577, 0.9992, 0.4662], ["O", 0.5334, 0.6555, 0.1518], ["Al", 0.5454, 0.3269, 0.634], ["Al", 0.0094, 0.8997, 0.0601], ["O", 0.9962, 0.3384, 0.7965], ["Al", 0.1609, 0.5066, 0.6422], ["Al", 0.4234, 0.7452, 0.0795], ["N", 0.0341, 0.0592, 0.064], ["O", 0.5585, 0.1944, 0.7093], ["O", 0.172, 0.137, 0.8708], ["O", 0.3537, 0.0774, 0.6753], ["O", 0.7463, 0.2942, 0.8589], ["O", 0.8829, 0.6013, 0.263], ["Mg", 0.02, 0.5445, 0.3577], ["Mg", 0.0324, 0.3201, 0.6273], ["O", 0.3678, 0.0273, 0.3571], ["Mg", 0.9194, 0.3296, 0.2724], ["O", 0.3325, 0.8597, 0.58], ["Al", 0.6813, 0.3167, 0.4242], ["Al", 0.0588, 0.4045, 0.0864], ["N", 0.5429, 0.941, 0.7525], ["Mg", 0.9959, 0.4959, 0.8409], ["Mg", 0.1677, 0.1699, 0.0465], ["Mg", 0.4812, 0.8615, 0.5011], ["Mg", 0.3369, 0.3103, 0.0887], ["Al", 0.4735, 0.4335, 0.913], ["O", 0.5417, 0.0773, 0.1963], ["O", 0.9738, 0.1783, 0.2986], ["Al", 0.4292, 0.3884, 0.3832], ["Al", 0.2608, 0.7407, 0.6368], ["O", 0.8591, 0.8769, 0.0121], ["Al", 0.424, 0.6846, 0.8322], ["Mg", 0.5374, 0.1209, 0.3628], ["Al", 0.5072, 0.0622, 0.6593], ["O", 0.3823, 0.8709, 0.1463], ["O", 0.456, 0.4301, 0.0804], ["N", 0.0121, 0.7778, 0.1599], ["Mg", 0.3995, 0.5407, 0.1843], ["Mg", 0.3396, 0.1442, 0.8408], ["Mg", 0.8352, 0.8508, 0.4005], ["O", 0.4042, 0.5318, 0.3528], ["Mg", 0.7598, 0.3616, 0.021], ["O", 0.1115, 0.9979, 0.5379], ["O", 0.4212, 0.2821, 0.9118], ["O", 0.704, 0.1661, 0.4354], ["O", 0.9236, 0.2987, 0.0884], ["N", 0.8085, 0.6161, 0.611], ["Mg", 0.1165, 0.7419, 0.8189], ["O", 0.0734, 0.893, 0.9126], ["O", 0.8301, 0.5323, 0.8495], ["N", 0.5027, 0.7724, 0.9442], ["Al", 0.082, 0.7803, 0.3161], ["O", 0.301, 0.6427, 0.0835], ["O", 0.7434, 0.7767, 0.804], ["Al", 0.7697, 0.9391, 0.1197], ["Mg", 0.3092, 0.6478, 0.3998], ["Mg", 0.2729, 0.0189, 0.5132], ["O", 0.3195, 0.3365, 0.2719], ["N", 0.983, 0.7762, 0.4368], ["Mg", 0.1554, 0.3036, 0.8393], ["Mg", 0.69, 0.7881, 0.9645], ["N", 0.6536, 0.9789, 0.9949], ["N", 0.4181, 0.3642, 0.5459], ["Mg", 0.891, 0.2267, 0.8529]]}, "run_times": ["r²SCAN and HSE06 on the channel's crystal in our DFT code (4 atoms): 11 s on 16 vCPUs (Intel Xeon).", "melt, quench and vibrations of the glass with PET-MAD, 6 runs (133 atoms): 1,603 to 4,838 s each on 4 vCPUs (AMD EPYC, Intel Xeon).", "r²SCAN relaxation of the glass in our DFT code, 6 runs (133 atoms): 153 to 515 s each on 16 vCPUs (Intel Xeon).", "levels of the glass in our DFT code, once with HSE06 and twice with dielectric-dependent PBE0, 6 runs (133 atoms): 308 to 2,222 s each on 16 vCPUs (Intel Xeon).", "melt and quench of the insulator on the channel with PET-MAD, 10 runs (319 atoms): 1,259 to 1,819 s each on 16 vCPUs (AMD EPYC, Intel Xeon).", "r²SCAN relaxation of the stack in our DFT code, 10 runs (409 atoms): 436 to 784 s each on 16 vCPUs (Intel Xeon)."]}